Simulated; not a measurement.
{"formula": "InVI4", "space_group": "C2/m", "property": "one free layer's structure and bands, and the energy to peel it off the crystal", "method": {"name": "r²SCAN+U+rVV10 (U = 1 eV on V)", "program": "dft", "known_error": "Layers with moments or a Hubbard U are all but untested against measurement, and in our tests of r²SCAN+rVV10 on others its exfoliation energies lay within the wide scatter of measurements for three crystals and 35% under the one measurement for a fourth, and of gapless layers only graphene has been compared, whose work function it put 0.3 eV too low."}, "notes": ["The layer's gap and levels depend on the Hubbard U, and on the program: in our tests on three such layers, two programs' gaps differed by 0.03 to 0.5 eV.", "The layer's values leave out spin–orbit coupling.", "The free layer keeps the order of spins that it has within the crystal, and no other was tried.", "The shortest contact between the crystal's layers is I–I.", "The layer was relaxed with about 14 Å of vacuum between its images, keeping its symmetry, and wasn't tested for distortions or unstable vibrations. Its cell is converged to about 0.3% by its stress, with any steps made between relaxations in fixed cells.", "The space group and the ground state are the bulk crystal's, as are the sizes of the errors in the later notes, though their warnings about the method hold for the layer too.", "The remaining notes are on the crystal's structure and ground state.", "r²SCAN+U+rVV10 can choose the wrong magnetic order, or give one to a crystal that really has none."], "caution": "Some of these results are doubtful; see the notes after them.", "values": {"exfoliation_energy_meV_per_Å2": 12.9, "exfoliation_energy_meV_per_atom": 68, "layer_band_gap_eV": 0.0, "layer_states_at_fermi_level_per_eV_per_atom": 0.23, "layer_band_overlap_eV": 0.54, "layer_work_function_eV": 4.76, "layer_magnetic_order": "ferromagnetic", "layer_net_moment_μB_per_formula_unit": 2.29, "layer_thickness_between_outermost_nuclei_Å": 3.45, "layer_strain_when_freed_percent": 0.0, "layer_spacing_in_the_crystal_Å": 6.75, "shortest_contact_between_layers_Å": 4.19}, "structure": {"free_layer": {"layer_group_in_its_standard_setting": "p2/m11", "cell": {"a": 4.169, "b": 7.576, "gamma": 90.0}, "columns": ["element", "x", "y", "height_Å", "moment_within_its_sphere_μB"], "atoms": [["In", 0.0, 0.0, 0.0, -0.19], ["V", 0.5, 0.5, 0.0, 2.64], ["I", 0.5, 0.7993, -1.727, -0.09], ["I", 0.0, 0.3499, -1.623, -0.07], ["I", 0.0, 0.6501, 1.623, -0.07], ["I", 0.5, 0.2007, 1.727, -0.09]], "relaxed_in": "r²SCAN+U+rVV10 (U = 1 eV on V)"}, "bulk_crystal": {"cell": {"a": 13.762, "b": 4.169, "c": 7.576, "beta": 101}, "sites": [["In", "2a", 0, 0, 0], ["V", "2d", 0, 0.5, 0.5], ["I", "4i", 0.1196, 0, 0.3912], ["I", "4i", 0.372, 0, 0.1566]], "relaxed_in": "r²SCAN+U+rVV10 (U = 1 eV on V)", "starting_structure": "a calculated one from the Alexandria database"}}, "ground_state": {"method": "r²SCAN+U+rVV10", "program": "dft", "energy_above_hull_meV_per_atom": 52, "magnetic_order": "ferromagnetic", "kind_of_order_is_decided_in_this_method": false}, "notes_on_the_results": {"notes": ["The layer's bands overlap only slightly, and the method makes gaps too narrow, so the real layer may have one.", "Its electrons with a Hubbard U keep the orbitals that they fill in the crystal.", "The remaining notes are on the crystal's structure and ground state.", "The magnetic order is undecided, since the lowest states are too close to rank with confidence.", "The crystal comes out as a metal with its U, which suits insulators: a U favours moments, and an order of charges or orbitals that would open a gap can be missed."]}, "run_times": {"this_property": ["r²SCAN+U+rVV10 single point, 9 runs (6 atoms, spin-polarised): from 15 s (104 k-points, cell with vacuum) to 1.8 min (1,040 k-points) on 16 vCPUs, summing to 10 min.", "r²SCAN+U+rVV10 relaxation in a fixed cell, 3 runs (6 atoms, 104 k-points, spin-polarised, cell with vacuum, 4 steps): 28 to 35 s each on 16 vCPUs (AMD EPYC), summing to 97 s.", "r²SCAN+U+rVV10 single point with band energies, 3 runs (6 atoms, 104 k-points, spin-polarised, cell with vacuum): from 21 s (bands at 14 k-points) to 35 s (bands at 146 k-points) on 16 vCPUs (AMD EPYC), summing to 90 s.", "Together these used 3.5 vCPU-hours."]}}